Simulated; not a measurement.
{"material": "amorphous Hf₀.₇Ta₀.₃O₂.₁₅ on Si₃Ge", "family": "amorphous insulators on silicon, germanium and other cubic channels", "design": {"channel": "Si3Ge", "host": "Hf", "guest": "Ta", "share": 0.3, "nitrogen": 0}, "what": "one cell of amorphous Hf₀.₇Ta₀.₃O₂.₁₅", "formula": "Hf23Ta10O71", "method": "Quenched from the melt with the learned potential PET-MAD, which also gave the vibrations, and relaxed with its cell in r²SCAN (our DFT code). The gap with vibrations is from one snapshot, so its difference from the gap at rest is noisy. A gap is at Γ. It passes over one filled level for every 20 anions, and up to as many empty ones that are spread over fewer than ten atoms. The optical permittivity is from r²SCAN in VASP.", "check_against_measurements": {"summary": "This method failed its check, against internal photoemission from one group on 12 channels and photoemission from seven groups on silicon. Between channels, a change in the insulator's conduction edge over the channel's valence edge was 0.68 eV off (root mean square), where 0.5 was allowed and predicting no change gives 0.70. A change of insulator was 0.69 eV off for electrons, against 0.64, and 0.87 for holes, against 0.92. Without silica, both were about twice as far off as predicting no change. Against internal photoemission, the conduction edges of insulators other than silica lay 0.5 eV too low on silicon, on average, and 0.5 eV too high on germanium. Barriers for holes were 0.7 eV too high on average, and Al₂O₃'s and HfO₂'s on silicon 0.9 to 2.3 eV too high. Nine of the alloy channels weren't compared, SiGe among them. The channel's gap, which the barrier for electrons subtracts, is unchecked, as are the density, the permittivity and the bonds.", "properties": {}}, "caveats": ["By our own rule, a cell is partly crystallised if its cations' strongest Bragg peak is over half a perfect crystal's. Glassy ones have 0.15 to 0.4 of it, and some lie between.", "The hybrid's gaps of these glasses can miss those of real films by about 2 eV either way. Silica's is 9.9 eV against a measured 8.9 (Afanas'ev and Stesmans, 2000)."], "quench_ps": 13.8, "partly_crystallised": false, "density_g_cm3": 7.931, "optical_permittivity_zz": 3.985, "gap_ev": {"r2scan": 4.508, "hse06": 5.483, "dielectric_dependent_pbe0": 6.261, "dielectric_dependent_pbe0_with_vibrations": 6.119}, "cations": {"Hf": {"anions_around": 6.217, "median_bond_angstrom": 2.104}, "Ta": {"anions_around": 5.3, "median_bond_angstrom": 1.938}}, "largest_force_left_ev_angstrom": 0.052, "structure_from_learned_potential": {"lattice_angstrom": [[11.416, 0.0, 0.0], [0.0, 11.416, 0.0], [0.0, 0.0, 11.416]], "sites_fractional": [["Hf", 0.1757, 0.9081, 0.2965], ["O", 0.8128, 0.3201, 0.8515], ["O", 0.976, 0.5755, 0.4059], ["Hf", 0.7634, 0.1479, 0.912], ["O", 0.6764, 0.297, 0.0533], ["O", 0.9201, 0.4042, 0.0894], ["O", 0.4467, 0.1241, 0.5224], ["O", 0.9337, 0.1667, 0.9947], ["O", 0.2301, 0.2194, 0.6063], ["O", 0.8067, 0.1016, 0.239], ["O", 0.2069, 0.939, 0.1068], ["O", 0.3129, 0.3276, 0.8031], ["O", 0.4834, 0.4135, 0.976], ["O", 0.5992, 0.2028, 0.8551], ["Ta", 0.9124, 0.3502, 0.6862], ["Hf", 0.0526, 0.033, 0.0414], ["O", 0.2227, 0.5288, 0.9128], ["O", 0.3442, 0.0836, 0.8061], ["Hf", 0.3408, 0.9807, 0.536], ["Hf", 0.2751, 0.4623, 0.2832], ["O", 0.8062, 0.4717, 0.6385], ["Hf", 0.087, 0.8308, 0.5903], ["Hf", 0.9898, 0.4508, 0.2633], ["O", 0.8138, 0.8609, 0.2968], ["O", 0.62, 0.9463, 0.2793], ["O", 0.1289, 0.4161, 0.3699], ["O", 0.5877, 0.4091, 0.2279], ["Ta", 0.5804, 0.5587, 0.3066], ["O", 0.451, 0.9729, 0.1042], ["O", 0.792, 0.7032, 0.4474], ["O", 0.2877, 0.032, 0.3625], ["O", 0.4834, 0.7209, 0.0675], ["Hf", 0.3825, 0.7238, 0.407], ["Hf", 0.9312, 0.7394, 0.3225], ["O", 0.0754, 0.78, 0.2079], ["Ta", 0.6339, 0.6813, 0.0128], ["O", 0.422, 0.6766, 0.7681], ["O", 0.1376, 0.5064, 0.1599], ["Ta", 0.3628, 0.2639, 0.5231], ["Hf", 0.3048, 0.3856, 0.9642], ["O", 0.2474, 0.8307, 0.4714], ["Hf", 0.4994, 0.2852, 0.1291], ["Hf", 0.2491, 0.9243, 0.7981], ["Ta", 0.351, 0.8333, 0.0768], ["O", 0.6651, 0.0474, 0.0198], ["O", 0.3424, 0.3323, 0.3779], ["Hf", 0.7484, 0.4368, 0.132], ["O", 0.0193, 0.3961, 0.5725], ["O", 0.7023, 0.5222, 0.9777], ["Ta", 0.5354, 0.8105, 0.7385], ["Hf", 0.9888, 0.3294, 0.9401], ["Hf", 0.457, 0.0071, 0.2793], ["Hf", 0.8059, 0.5315, 0.4773], ["O", 0.238, 0.6074, 0.4024], ["O", 0.0273, 0.2447, 0.7729], ["O", 0.7251, 0.7998, 0.0631], ["O", 0.5521, 0.4806, 0.7538], ["O", 0.9976, 0.4647, 0.8126], ["O", 0.2425, 0.7062, 0.0682], ["O", 0.4093, 0.1955, 0.0089], ["O", 0.946, 0.9161, 0.636], ["O", 0.3397, 0.828, 0.2555], ["O", 0.4345, 0.3837, 0.5971], ["O", 0.9504, 0.0915, 0.4759], ["O", 0.6263, 0.7223, 0.8563], ["O", 0.1863, 0.979, 0.6361], ["O", 0.2364, 0.5294, 0.664], ["Ta", 0.0861, 0.6545, 0.0935], ["O", 0.4962, 0.1685, 0.2538], ["O", 0.6366, 0.5078, 0.4495], ["O", 0.3405, 0.3747, 0.1456], ["O", 0.437, 0.6231, 0.5421], ["O", 0.6809, 0.6051, 0.1807], ["O", 0.8084, 0.0564, 0.7757], ["O", 0.1568, 0.7786, 0.761], ["O", 0.3706, 0.8821, 0.9191], ["O", 0.9384, 0.6179, 0.1837], ["O", 0.0389, 0.8471, 0.4138], ["O", 0.4692, 0.897, 0.4415], ["O", 0.8149, 0.4479, 0.3093], ["O", 0.1301, 0.03, 0.8815], ["O", 0.5699, 0.953, 0.8085], ["Hf", 0.7529, 0.9534, 0.1481], ["Hf", 0.1145, 0.601, 0.798], ["O", 0.1555, 0.2757, 0.9654], ["O", 0.3893, 0.8828, 0.676], ["O", 0.0479, 0.655, 0.6155], ["O", 0.4162, 0.575, 0.2877], ["Hf", 0.6682, 0.8484, 0.4293], ["O", 0.0285, 0.6698, 0.9447], ["Hf", 0.622, 0.3848, 0.8755], ["Hf", 0.2036, 0.1981, 0.7856], ["Ta", 0.8483, 0.0485, 0.6133], ["Hf", 0.4869, 0.0633, 0.9246], ["O", 0.5625, 0.7208, 0.3558], ["O", 0.979, 0.2751, 0.2837], ["O", 0.062, 0.0434, 0.2356], ["O", 0.7285, 0.9902, 0.5246], ["Hf", 0.123, 0.5285, 0.5159], ["O", 0.8366, 0.2229, 0.6164], ["O", 0.6191, 0.7968, 0.6031], ["Ta", 0.4122, 0.5399, 0.6776], ["Ta", 0.9434, 0.1255, 0.3179], ["O", 0.9147, 0.9432, 0.0645]]}, "structure_after_r2scan": {"lattice_angstrom": [[11.426, 0.183, 0.106], [0.183, 11.445, 0.291], [0.106, 0.291, 11.299]], "sites_fractional": [["Hf", 0.1732, 0.9005, 0.2887], ["O", 0.8303, 0.315, 0.862], ["O", 0.9776, 0.5804, 0.4065], ["Hf", 0.7873, 0.1388, 0.9322], ["O", 0.6877, 0.2948, 0.0588], ["O", 0.926, 0.4076, 0.0966], ["O", 0.434, 0.1185, 0.5237], ["O", 0.9594, 0.1794, 0.0039], ["O", 0.2298, 0.2519, 0.6104], ["O", 0.8, 0.1008, 0.2273], ["O", 0.2045, 0.931, 0.0988], ["O", 0.3384, 0.3559, 0.7931], ["O", 0.5029, 0.4206, 0.9738], ["O", 0.6211, 0.2099, 0.8554], ["Ta", 0.9087, 0.3417, 0.6936], ["Hf", 0.0478, 0.0253, 0.0345], ["O", 0.2349, 0.5438, 0.9081], ["O", 0.3431, 0.0913, 0.8104], ["Hf", 0.3363, 0.9756, 0.5215], ["Hf", 0.2749, 0.4687, 0.2797], ["O", 0.7895, 0.4622, 0.6685], ["Hf", 0.0872, 0.8353, 0.5863], ["Hf", 0.9907, 0.4485, 0.2731], ["O", 0.8078, 0.8631, 0.3006], ["O", 0.6091, 0.9362, 0.2716], ["O", 0.1327, 0.4149, 0.3785], ["O", 0.5962, 0.3973, 0.2419], ["Ta", 0.5898, 0.545, 0.3236], ["O", 0.44, 0.9666, 0.0796], ["O", 0.7904, 0.6994, 0.4575], ["O", 0.28, 0.0262, 0.346], ["O", 0.4889, 0.7174, 0.0696], ["Hf", 0.3834, 0.7149, 0.4069], ["Hf", 0.9283, 0.7392, 0.3247], ["O", 0.056, 0.7937, 0.1937], ["Ta", 0.6421, 0.6783, 0.0186], ["O", 0.4204, 0.6601, 0.7654], ["O", 0.1335, 0.5007, 0.1605], ["Ta", 0.3645, 0.2677, 0.5168], ["Hf", 0.3236, 0.4022, 0.9638], ["O", 0.2449, 0.8253, 0.4697], ["Hf", 0.5096, 0.2893, 0.1308], ["Hf", 0.2428, 0.9363, 0.7887], ["Ta", 0.3482, 0.8213, 0.0675], ["O", 0.6558, 0.0533, 0.0236], ["O", 0.3392, 0.3238, 0.3646], ["Hf", 0.7534, 0.4311, 0.1395], ["O", 0.9823, 0.4196, 0.561], ["O", 0.7164, 0.521, 0.9812], ["Ta", 0.5198, 0.8001, 0.7465], ["Hf", 0.0024, 0.3458, 0.9461], ["Hf", 0.4459, 0.9964, 0.2573], ["Hf", 0.8158, 0.5267, 0.4989], ["O", 0.2303, 0.6109, 0.3925], ["O", 0.0426, 0.262, 0.7749], ["O", 0.729, 0.7986, 0.0626], ["O", 0.5554, 0.4683, 0.746], ["O", 0.0024, 0.4787, 0.818], ["O", 0.2468, 0.6906, 0.1013], ["O", 0.4191, 0.2119, 0.0043], ["O", 0.9408, 0.9151, 0.6399], ["O", 0.3414, 0.8251, 0.2516], ["O", 0.4435, 0.3851, 0.5759], ["O", 0.9296, 0.0812, 0.468], ["O", 0.6252, 0.713, 0.8579], ["O", 0.1819, 0.9866, 0.6207], ["O", 0.2273, 0.5246, 0.6624], ["Ta", 0.0841, 0.6587, 0.0976], ["O", 0.491, 0.1564, 0.243], ["O", 0.6476, 0.499, 0.4701], ["O", 0.3544, 0.3915, 0.1423], ["O", 0.4239, 0.6147, 0.5464], ["O", 0.6801, 0.596, 0.1846], ["O", 0.8076, 0.0577, 0.7852], ["O", 0.153, 0.7897, 0.7542], ["O", 0.3383, 0.8373, 0.905], ["O", 0.9386, 0.6194, 0.1876], ["O", 0.036, 0.8443, 0.4076], ["O", 0.4662, 0.889, 0.4338], ["O", 0.8166, 0.4524, 0.3217], ["O", 0.1277, 0.0405, 0.8776], ["O", 0.5471, 0.9403, 0.8231], ["Hf", 0.7428, 0.9489, 0.1487], ["Hf", 0.1169, 0.6114, 0.7946], ["O", 0.1754, 0.2986, 0.9569], ["O", 0.3833, 0.8871, 0.6733], ["O", 0.0487, 0.6621, 0.613], ["O", 0.4251, 0.5602, 0.3054], ["Hf", 0.6593, 0.842, 0.4348], ["O", 0.0371, 0.6834, 0.9454], ["Hf", 0.6445, 0.3888, 0.8719], ["Hf", 0.222, 0.2252, 0.791], ["Ta", 0.8367, 0.0418, 0.6172], ["Hf", 0.5031, 0.0833, 0.917], ["O", 0.567, 0.7087, 0.3621], ["O", 0.9752, 0.2721, 0.2899], ["O", 0.0534, 0.037, 0.2266], ["O", 0.7183, 0.9814, 0.5335], ["Hf", 0.1216, 0.5301, 0.5165], ["O", 0.8444, 0.2188, 0.6211], ["O", 0.6043, 0.7909, 0.6088], ["Ta", 0.4079, 0.5191, 0.6856], ["Ta", 0.9339, 0.1215, 0.3089], ["O", 0.8852, 0.9765, 0.0293]]}, "run_times": ["r²SCAN and HSE06 on the channel's crystal in our DFT code (8 atoms): 120 s on 16 vCPUs (Intel Xeon).", "melt, quench and vibrations of the glass with PET-MAD, 6 runs (104 atoms): 1,465 to 3,469 s each on 4 vCPUs (AMD EPYC, Intel Xeon).", "r²SCAN relaxation of the glass in our DFT code, 6 runs (104 atoms): 164 to 480 s each on 16 vCPUs (AMD EPYC).", "levels of the glass in our DFT code, once with HSE06 and twice with dielectric-dependent PBE0, 6 runs (104 atoms): 425 to 805 s each on 16 vCPUs (AMD EPYC, Intel Xeon).", "melt and quench of the insulator on the channel with PET-MAD, 10 runs (211 atoms): 519 to 1,513 s each on 16 vCPUs (AMD EPYC, Intel Xeon).", "r²SCAN relaxation of the stack in our DFT code, 10 runs (211 atoms): 161 to 414 s each on 16 vCPUs (AMD EPYC, Intel Xeon)."]}